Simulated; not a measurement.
{"formula": "MnZrO4", "space_group": "P2/c", "property": "electric field gradients and quadrupole couplings", "method": {"name": "r²SCAN+U (U = 1.7 eV on Mn)", "program": "dft", "known_error": "In our tests on 74 crystals, none a known magnet or with a U, 83 quadrupole couplings lay typically 10% from the measured ones, but small ones can be far off, and in four salts with nearly degenerate d orbitals Fe's Mössbauer splittings were mostly 1.6 to 3 times too large."}, "notes": ["The gradients are for atoms at rest. Vzz is the tensor's principal value of largest size. A coupling is the size of eQVzz/h, for the isotope's tabulated quadrupole moment Q (Stone, IAEA, INDC(NDS)-0833, 2021). A site's number counts its element's sites in the structure's order.", "The gradients are those of the magnetic state, whose order, uneven filling of the orbitals or slight distortion can give a site a gradient or an asymmetry that the structure's symmetry forbids. Where it makes a site's atoms differ, the largest is given. An NQR line leaves out the hyperfine field of that order, which would split it.", "The remaining notes are on the crystal's structure and ground state.", "In our tests on oxides, the gap in r²SCAN with a U missed measured ones by 0.5 eV on average, and was about as often too wide as too narrow.", "r²SCAN+U can choose the wrong magnetic order, or give one to a crystal that really has none."], "caution": "Some of these results are doubtful; see the notes after them.", "values": {"sites": {"Mn": {"Vzz_1e21_V_per_m2": 2.22, "asymmetry": 0.01, "Vzz_axis": "at 89° to its shortest bond (to O)", "isotope": "55Mn", "quadrupole_coupling_size_MHz": 17.7, "highest_NQR_line_MHz": 5.31}, "Zr": {"Vzz_1e21_V_per_m2": -11.8, "asymmetry": 0.49, "isotope": "91Zr", "quadrupole_coupling_size_MHz": 50.1, "highest_NQR_line_MHz": 14.4}, "O1": {"Vzz_1e21_V_per_m2": -4.06, "asymmetry": 0.98, "isotope": "17O", "quadrupole_coupling_size_MHz": 2.51, "highest_NQR_line_MHz": 0.666}, "O2": {"Vzz_1e21_V_per_m2": 7.44, "asymmetry": 0.47, "isotope": "17O", "quadrupole_coupling_size_MHz": 4.6, "highest_NQR_line_MHz": 1.33}}}, "structure": {"cell": {"a": 4.779, "b": 5.204, "c": 5.04, "beta": 98.84}, "sites": [["Mn", "2e", 0, 0.1634, 0.25], ["Zr", "2f", 0.5, 0.719, 0.25], ["O", "4g", 0.2313, 0.0794, 0.9832], ["O", "4g", 0.2571, 0.4055, 0.402]], "relaxed_in": "r²SCAN+U (U = 1.7 eV on Mn)", "starting_structure": "a calculated one from the Alexandria database"}, "ground_state": {"method": "r²SCAN+U", "program": "dft", "energy_above_hull_meV_per_atom": 44, "magnetic_order": "antiferromagnetic"}, "notes_on_the_results": {"notes": ["By Löwdin's projections, Mn's d orbitals hold 4.96 electrons, and dxy + dx²−y² − (dxz + dyz)/2 − dz² is +0.02, with z along the axis of Vzz. These counts move charge from anions to cations, so they compare only between sites with like neighbours, and to about 0.03 electron. A positive imbalance makes Vzz more positive, but uneven p orbitals, which aren't counted, often outweigh it.", "Where the asymmetry is near 1, Vzz's sign and axis say little."]}, "run_times": {"this_property": ["r²SCAN+U single point with electric field gradients (24 atoms, 168 k-points, spin-polarised): 22 s on 16 vCPUs (AMD EPYC).", "r²SCAN+U single point (24 atoms, 168 k-points, spin-polarised): 27 s on 16 vCPUs (AMD EPYC).", "Together these used 13 vCPU-minutes."]}}